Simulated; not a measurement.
{"formula": "BaPd2As2", "space_group": "P2_1/m", "property": "relaxed structure and formation energy", "method": {"name": "r²SCAN", "program": "dft", "known_error": "On compounds other than oxides and halides in our tests, it missed measured formation enthalpies by 0.06 eV per atom and volumes by 1.6% on average. Its competing phases and elements may have used any of our builds. Put on one zero, their energies agreed within 0.13 meV per atom in nine of ten, but about one magnetic run in fifty ended in another state."}, "notes": ["A learned potential took the relaxation's first steps, and DFT finished it. No distortion of lower symmetry was looked for, except any that an order of spins or orbitals brings, so the crystal may be unstable against one.", "The hull is built from a list of measured and predicted phases of these elements, in the same method. Most of those were relaxed by a learned potential and then loosely by DFT, which in a few left the potential's cell as it was.", "In our tests the cohesive energies of 22 transition metals missed by 0.4 eV per atom on average, and a compound carries its elements' errors in proportion.", "The states at the Fermi level are averaged over about 0.1 eV.", "A label such as Pd1 counts that element's sites, in the structure's order.", "The formation energy is relative to bcc Ba, fcc Pd (ferromagnetic in r²SCAN, unlike the real metal; the moments lower that metal by about 10 meV per Pd atom) and black As (not its usual form)."], "values": {"formation_energy_eV_per_atom": -0.837, "energy_above_hull_meV_per_atom": 16, "cohesive_energy_eV_per_atom": 4.03, "band_gap_eV": 0.0, "states_at_fermi_level_per_eV_per_atom": 0.54, "unenhanced_sommerfeld_coefficient_mJ_per_K2_per_mol_of_atoms": 1.28, "density_g_per_cm3": 7.84, "volume_Å3_per_atom": 21.18, "magnetic_order": "none", "dimensions_of_bonding": 3, "is_polar": false, "nearest_neighbours_Å": {"Pd–As": 2.55, "Ba–Pd": 3.33}, "neighbours": {"Ba": "9 Pd at 3.33 to 3.68 Å and 8 As at 3.39 to 3.52 Å [1 more As at 3.81 Å]", "Pd1": "5 As (4 at 2.56 and 1 at 2.67 Å) and 5 Ba (4 at 3.51 and 1 at 3.68 Å) [distorted PdAs₅ square pyramid]", "Pd2": "4 As (1 at 2.55, 2 at 2.60 and 1 at 2.68 Å), 2 Pd at 3.05 Å and 4 Ba (1 at 3.33, 2 at 3.43 and 1 at 3.51 Å) [PdAs₄ tetrahedron, angles 99 to 122°; 2 more Pd at 3.42 Å]", "As1": "5 Pd at 2.55 to 2.68 Å and 4 Ba (2 at 3.44 and 2 at 3.52 Å)", "As2": "4 Pd at 2.56 Å and 4 Ba (2 at 3.39, 1 at 3.40 and 1 at 3.43 Å)"}, "lowest_mixture_of_other_formulas": [{"formula": "BaPd5As3", "space_group": "Cmcm", "share_of_atoms": 0.4, "formation_energy_eV_per_atom": -0.675, "structure_is_from": "Alexandria"}, {"formula": "BaPdAs2", "space_group": "Cmcm", "share_of_atoms": 0.356, "formation_energy_eV_per_atom": -0.924, "structure_is_from": "the Materials Project"}, {"formula": "Ba3Pd4As4", "space_group": "Pmmm", "share_of_atoms": 0.244, "formation_energy_eV_per_atom": -0.976, "structure_is_by_analogy": true}], "energy_above_that_mixture_meV_per_atom": 0}, "measured": ["Measured on BaPd2As2 (P4/mmm): Sommerfeld coefficient 0.958 mJ/(K² mol of atoms) (from 0.45 to 5 K, from the heat capacity, on a single crystal).", "Measured on BaPd2As2 (P4/mmm): band gap 0 eV (a metal, no gap)."], "structure": {"cell": {"a": 4.58, "b": 4.555, "c": 10.155, "beta": 90.2}, "sites": [["Ba", "2e", 0.2486, 0.25, 0.2485], ["Pd", "2e", 0.2522, 0.25, 0.886], ["Pd", "2e", 0.721, 0.25, 0.4988], ["As", "2e", 0.2382, 0.25, 0.6236], ["As", "2e", 0.7525, 0.25, 0.9992]], "relaxed_in": "r²SCAN", "before_relaxation": {"source": "a calculated one from the Alexandria database", "space_group": "P2_1/m", "cell": {"a": 4.59, "b": 4.584, "c": 10.272, "beta": 90.08}, "sites": [["Ba", "2e", 0.249, 0.25, 0.2489], ["Pd", "2e", 0.2511, 0.25, 0.8837], ["Pd", "2e", 0.7344, 0.25, 0.4996], ["As", "2e", 0.2437, 0.25, 0.6255], ["As", "2e", 0.7511, 0.25, 0.9998]]}}, "notes_on_the_results": {"notes": ["Through its 8 As, Ba shares faces with 4 Ba and 5 Pd, edges with 4 Ba and 4 Pd, and corners with 4 Ba and 12 Pd. Through its 5 As, Pd1 shares faces with 5 Ba, edges with 4 Pd, and corners with 4 Ba and 8 Pd (Pd–As–Pd 118 to 127°). Through its 4 As, Pd2 shares edges with 4 Ba and 4 Pd, and corners with 8 Ba and 8 Pd (Pd–As–Pd 118 to 122°).", "The crystal lies 16 meV per atom above another structure of this formula, one from the Materials Project in space group I4/mmm. That structure has a formation energy of −0.852 eV per atom and 21.2 Å³ per atom, and is listed with 10 atoms in its primitive cell. On its own mesh of k-points, that structure's gap is zero in r²SCAN.", "No lower state came from starting with parallel or opposed spins."]}, "run_times": {"relaxation_and_ground_state": ["The learned potential PET-MAD, first guess at the structure, which DFT may not use (10 atoms): 11 s on 4 vCPUs (Intel Xeon).", "r²SCAN single point, 2 runs (10 atoms): 21 s (144 k-points, light settings) and 23 s (50 k-points, spin-polarised) on 4 vCPUs (Intel Xeon).", "r²SCAN single point, 8 runs (spin-polarised, light settings): from 5 s (10 atoms, 144 k-points) to 29 s (20 atoms, 72 k-points) on 16 vCPUs, summing to 2.0 min.", "r²SCAN relaxation, 2 runs (10 atoms): 10 s (196 k-points, 7 steps) and 31 s (432 k-points, 4 steps) on 16 vCPUs.", "r²SCAN single point with band energies (10 atoms, 210 k-points, bands at 303 k-points): 19 s on 16 vCPUs (Intel Xeon).", "Together these used 51 vCPU-minutes."]}}